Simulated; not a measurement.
{"formula": "V2O5", "space_group": "Pnma", "property": "point defect", "of": {"defect": "interstitial O"}, "method": {"name": "DD-RSH-CAM supercell at one k-point, with the atoms held where r²SCAN+rVV10 left them after a search in PBEsol, and corrected for its size", "program": "VASP 6.6.1, with our DFT code for the band gap and the permittivities, and pydefect 0.10.1 for the correction", "known_error": "This sort of defect wasn't checked systematically, but donors' levels deeper than 0.1 eV were 0.4 eV from measured ones on average, and anion vacancies' 0.2 eV."}, "notes": ["Charges from +4 to −2 were calculated, in a supercell of 84 atoms whose images lie 9.8 Å apart. There, at one mean-value k-point, away from Γ, VASP relaxed 29 defect structures with PBEsol, and then, with r²SCAN+rVV10, the best at each charge that the defect held. A relaxation stops, often at its first step in the second functional, once it is predicted to gain under 4 meV more in the first or 8 meV in the second, and that gain is counted. One that runs out of steps may have up to 50 meV left. The size correction (after Kumagai and Oba) uses a static permittivity of 7 to 21 by axis.", "Each charge's spin was chosen in PBEsol, at a k-point that splits degenerate levels, so a higher one may be the true one. Only its likeliest places were calculated, so a lower one may have been missed. Only the nearest neighbours are listed, so longer bonds may be left out.", "The remaining notes are on the crystal's structure and ground state.", "In our tests on thirteen oxides of pentavalent V, the gap in r²SCAN was from 13% narrower than the measured one to 30% wider, and more often wider."], "caution": "Some of these results are doubtful; see the notes after them.", "values": {"host_band_gap_eV": 4.93, "stable_charges": [4, 2, 1, 0, -2], "transition_levels": [{"charges": "+4/+2", "above_valence_band_eV": 0.68, "below_conduction_band_eV": 4.25}, {"charges": "+2/+1", "above_valence_band_eV": 3.0, "below_conduction_band_eV": 1.92}, {"charges": "+1/0", "above_valence_band_eV": 3.6, "below_conduction_band_eV": 1.33}, {"charges": "0/-2", "above_valence_band_eV": 4.78, "below_conduction_band_eV": 0.15}]}, "structure": {"cell": {"a": 9.897, "b": 3.555, "c": 9.849}, "sites": [["V", "4c", 0.0703, 0.25, 0.1064], ["V", "4c", 0.374, 0.25, 0.0168], ["O", "4c", 0.0711, 0.25, 0.5372], ["O", "4c", 0.2441, 0.25, 0.1437], ["O", "4c", 0.2882, 0.25, 0.8826], ["O", "4c", 0.4359, 0.25, 0.544], ["O", "4c", 0.4955, 0.25, 0.2523]], "relaxed_in": "r²SCAN+rVV10", "starting_structure": "a calculated one from the Materials Project"}, "ground_state": {"method": "r²SCAN+rVV10", "program": "our DFT code", "energy_above_hull_meV_per_atom": 26, "magnetic_order": "none"}, "notes_on_the_results": {"notes": ["VASP then ran DD-RSH-CAM on seven of the defect's structures and on the perfect cell, with the atoms held. Those are the states that were stable in r²SCAN or might become so, and the hybrid hasn't tested any other charge. The valence-band top is the perfect cell's highest level, moved by r²SCAN's step from its k-point to the true top, and the gap of 4.9 eV is DD-RSH-CAM's by our DFT code. DD-RSH-CAM's share of exact exchange falls from 100% at short range to 21% at long range, which is the inverse of the crystal's electronic permittivity, and is half way between at 0.4 Å. Where a band edge is made of d levels whose shell isn't full, DD-RSH-CAM's gap can be far too wide: by 1 to 3 eV in the monoxides from MnO to NiO (Liu et al., 2020, J. Phys.: Condens. Matter 32, 015502). In our tests it is 0.7 eV too wide in TiO₂, whose shell is empty, and in LiCoO₂, whose cobalt has no moment, it is 6.5 eV where HSE06 gives 4.2.", "As the Fermi level rises through the gap, the defect's charge goes from +4 to +2, then +1, then 0, then −2. (+4/+2) lies 0.68 eV above the valence-band top and 4.25 eV below the conduction-band bottom. It takes more than one electron at once (negative U), and there the charge +3 lies 0.88 eV higher. (+2/+1) lies 3.00 eV above the valence-band top and 1.92 eV below the conduction-band bottom. (+1/0) lies 3.60 eV above the valence-band top and 1.33 eV below the conduction-band bottom. (0/−2) lies 4.78 eV above the valence-band top and 0.15 eV below the conduction-band bottom. It takes more than one electron at once (negative U), and there the charge −1 lies 0.55 eV higher.", "Counting from the valence-band top, the study from r²SCAN+rVV10's energies, in HSE06's gap of 3.6 eV, has (+4/+2) at 0.35 eV; (+2/0) at 2.24 eV; (0/−2) at 3.53 eV. That puts (+4/+2) 3.21 eV, (+2/0) 1.32 eV and (0/−2) 0.03 eV below HSE06's conduction-band bottom.", "At a charge of −2, it has 2 V at 1.88 Å and 3 O at 2.05 to 2.26 Å, and 2 O atoms have moved 0.7 Å away from it. At a charge of 0, it has 1 O at 1.44 Å. At a charge of +1, with one unpaired electron and 89% of the atoms' spin on two O and one V, it has 1 O at 1.29 Å. At a charge of +2, with two unpaired electrons and 91% of the atoms' spin on two O, it has 1 O at 1.23 Å, and one V atom has moved 0.8 Å away from it. At a charge of +4, it has 2 O at 1.27 to 1.30 Å, and one O atom has moved 1.1 Å towards it.", "At a charge of +1, DD-RSH-CAM leaves a force of 9.3 eV/Å, net of any in the perfect cell, on an atom, so that state might gain up to some tenths of an eV by relaxing.", "That near the conduction-band bottom, and at so high a charge, (0/−2) may not lie in the gap at all, given the error of the correction for the cell's size.", "In the study in r²SCAN, the last hole at a charge of +4 is bound hardly more deeply, if at all, than one that traps itself in the perfect crystal, which gains 0.51 eV with its self-interaction avoided. So it may belong or pass to the host, and that charge may not be stable. In the study in r²SCAN, the last electron at a charge of −2 is bound hardly more deeply, if at all, than one that traps itself in the perfect crystal, which gains 0.22 eV with its self-interaction avoided. So it may belong or pass to the host, and that charge may not be stable.", "The remaining notes are on the crystal's structure and ground state.", "The crystal lies 26 meV per atom above another structure of this formula, one from our own calculations in space group P4/n."]}, "run_times": {"this_property": ["Our DFT code, r²SCAN DFPT permittivity and Born charges with their ground state (28 atoms, 40 k-points, further k-points of its own for the field's response): 21 s on 16 vCPUs (AMD EPYC).", "Our DFT code, RPA@r²SCAN dielectric matrix at one q-point with its ground state (28 atoms, 3 k-points, 1,446 empty bands, 150 eV screening cutoff): 57 s on 16 vCPUs (AMD EPYC).", "Our DFT code, DD-RSH-CAM single point (28 atoms, 32 k-points): 3.2 min on 16 vCPUs (AMD EPYC).", "Our DFT code, DD-RSH-CAM's screened stand-in single point with band energies (28 atoms, 32 k-points, bands at 2 k-points): 4.1 min on 16 vCPUs (AMD EPYC).", "Our DFT code, r²SCAN single point (28 atoms, 32 k-points): 16 s on 4 vCPUs (AMD EPYC).", "Our DFT code, r²SCAN single point (28 atoms, 108 k-points): 9 s on 16 vCPUs (AMD EPYC).", "Our DFT code, r²SCAN single point with band energies, 3 runs (28 atoms, 32 k-points): from 8 s (bands at 30 k-points) to 13 s (bands at 67 k-points) on 16 vCPUs (AMD EPYC), summing to 29 s.", "Our DFT code, r²SCAN single point with band energies (28 atoms, 72 k-points, bands at 4 k-points): 19 s on 4 vCPUs (AMD EPYC).", "Our DFT code, HSE06 single point with band energies (28 atoms, 32 k-points, bands at 2 k-points): 3.0 min on 16 vCPUs (AMD EPYC).", "Our DFT code, r²SCAN DFPT Γ-point phonons, permittivity and Born charges with their ground state (28 atoms, 40 k-points, further k-points of its own for the field's response): 83 s on 16 vCPUs (AMD EPYC).", "pydefect, finite-size charge corrections, 35 runs: 2 to 4 s each on 4 vCPUs, summing to 82 s.", "Its runs, timed or not, include those on the perfect crystal, and the semilocal search for the defect's structures."]}}